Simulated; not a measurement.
{"formula": "LaVI5O16", "space_group": "P2_1/c", "property": "the band gap in LAK, TASK, mTASK or HLE17, semilocal stand-ins for a hybrid", "method": {"name": "a meta-GGA made for gaps, starting from the crystal as relaxed in r²SCAN", "program": "VASP 6.6.1", "settings": {"functional": "mTASK"}, "run_in": "mTASK", "in_general": "Each meta-GGA is self-consistent on the ground state's structure and magnetic order, without spin–orbit coupling. Against measured gaps, our mean signed errors for s–p semiconductors and for insulators over 4.5 eV were: TASK +0.1 and −0.5 eV, mTASK +0.4 and +0.5, LAK −0.2 and −2.4, HLE17 −0.3 and −1.7, and r²SCAN −0.6 and −2.5. All were low for oxides with empty d shells, and TASK averaged −0.7 in oxides and fluorides. VASP gives the levels, and our own scripts find the band edges. Any check in GPAW calls Libxc through a wrapper of our own for LAK and HLE17, and makes some of its PAW files afresh."}, "values": {"band_gap_in_mTASK_in_eV": 2.07, "excess_of_the_least_direct_gap_over_the_band_gap_in_mTASK_in_eV": 0}, "structure": {"cell": {"a": 7.521, "b": 18.117, "c": 12.679, "beta": 124.25}, "sites": [["La", "4e", 0.0128, 0.2343, 0.2591], ["V", "4e", 0.4965, 0.5009, 0.7688], ["I", "4e", 0.0238, 0.5052, 0.2424], ["I", "4e", 0.1272, 0.6296, 0.5519], ["I", "4e", 0.3176, 0.3254, 0.1004], ["I", "4e", 0.345, 0.6634, 0.0675], ["I", "4e", 0.4631, 0.1235, 0.065], ["O", "4e", 0.0004, 0.0945, 0.2038], ["O", "4e", 0.0511, 0.1763, 0.4525], ["O", "4e", 0.1004, 0.0511, 0.8786], ["O", "4e", 0.1752, 0.6598, 0.8957], ["O", "4e", 0.2044, 0.6977, 0.4786], ["O", "4e", 0.2142, 0.6819, 0.6938], ["O", "4e", 0.2544, 0.194, 0.978], ["O", "4e", 0.2685, 0.2204, 0.7082], ["O", "4e", 0.2876, 0.0774, 0.6296], ["O", "4e", 0.3082, 0.5227, 0.2967], ["O", "4e", 0.319, 0.5639, 0.0853], ["O", "4e", 0.3134, 0.5158, 0.7976], ["O", "4e", 0.3525, 0.0879, 0.1526], ["O", "4e", 0.347, 0.686, 0.3112], ["O", "4e", 0.3636, 0.5709, 0.6148], ["O", "4e", 0.3943, 0.1673, 0.41]], "relaxed_in": "r²SCAN", "starting_structure": "a measured one from the Crystallography Open Database"}, "notes_on_the_results": {"notes": ["Band gap in mTASK, by VASP, on the structure and in the magnetic order that r²SCAN gave: 2.07 eV, direct, at a point near k = (0.42, 0.04, −0.64). Both edges belong to the majority spin. Here k is in the reciprocal axes of the conventional cell.", "Band gap in r²SCAN itself, by our DFT code in the ground state: 1.56 eV, indirect, from the zone-boundary point k = (0.5, 0, −0.5) to the zone-boundary point k = (0.5, 0, 0).", "Moments within atomic spheres in mTASK: V 0.82 μB (r²SCAN has 0.70), O 0.00 to 0.18 μB (r²SCAN has 0.01)."]}, "run_times": {"this_calculation": ["VASP, mTASK ground state and band-edge search, including its r²SCAN start (92 atoms, 6 k-points, spin-polarised): 12 h on 60 vCPUs (AMD EPYC)."]}}